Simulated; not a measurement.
{"formula": "TaMnRuGe", "space_group": "F-43m", "property": "effective masses", "method": {"name": "r²SCAN without spin–orbit coupling or phonons, as the bare bands' conductivity masses, averaged over each edge's carriers at 300 K", "program": "The DFT code and BoltzTraP2 26.3.1", "known_error": "Our tests don't cover masses that fail their checks, or that are from a gap under 0.1 eV."}, "notes": ["Carrier masses, by BoltzTraP2 on the DFT code's bands in r²SCAN without spin–orbit coupling, whose gap is 0.05 eV. They are averaged over the carriers in all of a band edge's valleys at 300 K, with one relaxation time. The figures in these notes are only a guide, and aren't given as values.", "The remaining notes are on the crystal's structure and ground state.", "In an intermetallic compound, boride, carbide or silicide of a transition metal, the gap in r²SCAN can be too wide as well as too narrow."], "caution": "Some of these results are doubtful; see the notes after them.", "structure": {"cell": {"a": 6.038}, "sites": [["Ta", "4a", 0, 0, 0], ["Mn", "4c", 0.25, 0.25, 0.25], ["Ru", "4d", 0.75, 0.75, 0.75], ["Ge", "4b", 0.5, 0.5, 0.5]], "relaxed_in": "r²SCAN", "starting_structure": "a calculated one from the Open Quantum Materials Database"}, "values": {"electron_mass_mₑ": null, "hole_mass_mₑ": null}, "ground_state": {"method": "r²SCAN", "program": "dft", "energy_above_hull_meV_per_atom": 96, "magnetic_order": "none"}, "notes_on_the_results": {"notes": ["Electrons, whose edge lies at X: 0.31 mₑ in all directions. Their density-of-states mass, with all bands and valleys, is 0.65 mₑ. At the edge's own wavevector, the next band lies 0.73 eV higher. Among the states within 0.1 eV of the edge, that vertical distance falls to about 0.64 eV.", "Holes, whose edge lies at Γ: 0.43 mₑ in all directions. Their density-of-states mass, with all bands and valleys, is 0.85 mₑ. Three bands meet at the edge.", "With a gap under 0.1 eV the masses are unsure, since a slight error in the levels could close it, or change a light mass greatly."]}, "run_times": {"this_property": ["r²SCAN single point with band energies, 6 runs (4 atoms, 9×9×9 k-mesh): from 6 s (bands at 79 k-points) to 12 s (bands at 320 k-points) on 4 vCPUs (AMD EPYC), summing to 52 s.", "BoltzTraP2, band interpolation and Boltzmann transport (4 atoms, 4 bands, 258 irreducible k-points): 22 s on 4 vCPUs (Intel Xeon).", "Together these used 4.9 vCPU-minutes."]}}